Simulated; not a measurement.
{"step": "CH2CCHC(CH2)O* → CH2C(O)CHCCH* + H*", "face": "Mo(110)", "about": "Part of a network of reactions for the thermal atomic layer deposition of Mo on itself. The slab was cut from the crystal at rev-vdW-DF2's lattice (a = 3.149 Å), and is 6.7 Å thick, with its lowest 50% of atoms held. In rev-vdW-DF2's tests of this slab with Cl, CO and an adatom, a finer k-mesh than the energies' moved an energy of adsorption by up to 0.03 eV (1.5%), a wider cell (where the site was the same) by 0.02 eV (0.8%), and more held layers by 0.02 eV (0.9%), where the percentages are of those energies' mean size. ", "method": "Plane-wave PAW DFT in our DFT code. rev-vdW-DF2 made the structures and vibrations, from starts that learned potentials proposed, and r²SCAN+rVV10, optB88-vdW and RPBE are single points on those structures. optB88-vdW is close kin to rev-vdW-DF2, so their agreement shows little, and RPBE has no dispersion, so it binds large fragments too weakly. A star marks what is adsorbed. Each fragment is alone in its cell on a clean face, where a film that grows is crowded and rough. Energies are electronic, with no zero-point energy unless they say so. The slab is Mo64, with its lowest 32 atoms held, in a cell of 1.12 nm² by 22.5 Å, with a dipole correction. Its k-mesh is 2×2 shifted for structures and 3×3 for energies, which are extrapolated from a Gaussian smearing of 0.2 eV. Each energy had a search for lower electronic states. rev-vdW-DF2's also tested for a magnet, and the other methods have spin only where it found one. Wavenumbers are with the slab held still, so by the reduced mass the stretch of a bond to one of its atoms is too low, by up to about half where that atom is much the lighter. Reactants and products are each at their lowest found, and apart, from runs that aren't among those timed here. Atoms count as bonded within 1.22 times the sum of their covalent radii plus 0.1 Å, and hollows of different stacking aren't told apart.", "search": "The learned potential PET-MAD began 18 scans and 40 guesses with the bonds half made, and refined the lowest, which it also tried at 24 other places. Another learned potential climbed from 32 copies of the lowest tops. DFT tried 4 of the lowest paths, and a lower one may exist. Moves between sites and conformers are taken to be faster than the step. One calculator jumped between all these structures, which is the likely cause of any warning on its trajectory's energy.", "known_errors": ["Against 15 barriers of small molecules on Ru, Rh, Ir and NiAl, derived from measurements (three are those of functionals that match molecular beams, one of them RPBE), the mean absolute error was 0.41 eV (46% of the mean size) in rev-vdW-DF2, 0.50 (55%) in r²SCAN+rVV10, 0.35 (39%) in optB88-vdW and 0.16 (18%) in RPBE. On average rev-vdW-DF2 put the 7 from the gas 0.56 eV (77%) too low, the 5 splittings on the surface 0.29 eV (31%) too low and the 3 recombinations 0.28 eV (22%) too high. In rev-vdW-DF2, 29 differences between them of over 0.2 eV (0.87 on average) were 58% off, and 86% had the right sign. So rev-vdW-DF2 missed our pass mark (0.2 eV and 25%, with differences under 50% off and 85% right in sign). RPBE met it. Trends between faces are barely tested. No measured case had a halogen, a precursor or a large ligand, or was on Mo or a silicide.", "A random 162 steps were searched again on PET-MAD alone, about three times as hard and from another seed. In rev-vdW-DF2 its top was over 0.1 eV lower (about 14% of a typical barrier) in 24, and that much higher in 11. Only 10 of the lower ones were converged saddles that lead to the products, and those were at most 0.5 eV lower.", "As a test of the program alone, VASP made r²SCAN+rVV10 single points on the same structures for 1099 steps of smaller fragments without spin. Its barriers differed from our DFT code's by a mean 0.004 eV (0.6% of their mean size), and by at most 0.03."], "outcome": "The top is a saddle that was converged on DFT's forces, with a negative curvature along its mode. DFT relaxations from its two sides gave the structures before and after it. Those could stop at 0.05 eV/Å, so either may be a shelf and no true minimum.", "top_above_the_reactants_eV": {"rev-vdW-DF2": 0.4, "r²SCAN+rVV10": 0.39, "optB88-vdW": 0.46, "RPBE": 0.47, "range": "0.08 eV, 19% of their mean size (0.07 eV without RPBE)"}, "reaction_energy_eV": {"rev-vdW-DF2": -0.79, "r²SCAN+rVV10": -0.87, "optB88-vdW": -0.75, "RPBE": -0.78, "range": "0.12 eV, 15% of their mean size (0.12 eV without RPBE)", "signs": "agree"}, "rates": {"about": "By transition-state theory, at kT/h over the highest in free energy of the top and the two sides, with no tunnelling, diffusion or count of equivalent paths. Where two fragments meet, a constant is per site, and is to be multiplied by both coverages. The adsorbate's atoms vibrate harmonically on a rigid slab, with imaginary modes and those under 50 cm⁻¹ raised to that, which understates the entropy of what is loosely bound.", "°C": [200, 300, 400], "forward": {"rev-vdW-DF2_zero_point_change_to_the_top_eV": -0.14, "rev-vdW-DF2_prefactor_over_the_top_at_300_°C_per_s": "8.1e+12", "log10_rate_constant_per_s": {"rev-vdW-DF2": [10.1, 10.6, 11.0], "r²SCAN+rVV10": [10.1, 10.7, 11.1], "optB88-vdW": [9.5, 10.1, 10.6], "RPBE": [9.3, 10.0, 10.5], "range": [0.8, 0.7, 0.6], "range_without_RPBE": [0.6, 0.6, 0.5]}}, "backward": {"rev-vdW-DF2_zero_point_change_to_the_top_eV": -0.05, "rev-vdW-DF2_prefactor_over_the_top_at_300_°C_per_s": "2.0e+13", "log10_rate_constant_per_s": {"rev-vdW-DF2": [1.1, 3.3, 4.8], "r²SCAN+rVV10": [0.3, 2.6, 4.3], "optB88-vdW": [0.8, 3.1, 4.6], "RPBE": [0.5, 2.8, 4.4], "range": [0.8, 0.7, 0.5], "range_without_RPBE": [0.8, 0.7, 0.5]}}}, "in_rev-vdW-DF2": {"apart": {"CH2CCHC(CH2)O*": "C to 2 Mo; C to 3 Mo; C to 1 Mo (×3); O to 2 Mo", "CH2C(O)CHCCH*": "C to 3 Mo (×2); C to 1 Mo (×3); O to 2 Mo", "H*": "H to 3 Mo"}, "along_the_path": {"before": {"eV_against_the_top_on_the_structures_mesh": -0.4, "parting_C1–H3_Å": 1.14, "bonded": "C to 3 Mo; H to 1 Mo; C to 2 Mo; C to 1 Mo (×3); O to 2 Mo"}, "top": {"eV_against_the_top_on_the_structures_mesh": 0.0, "parting_C1–H3_Å": 1.52, "bonded": "C to 3 Mo (×2); H to 1 Mo; C to 1 Mo (×3); O to 2 Mo"}, "after": {"eV_against_the_top_on_the_structures_mesh": -1.08, "parting_C1–H3_Å": 3.21, "bonded": "C to 3 Mo (×2); H to 3 Mo; C to 1 Mo (×3); O to 2 Mo"}}, "at_the_top": {"bonds_to_the_slab_Å": {"C1–Mo(s)": [2.22, 2.31, 2.37], "H3–Mo(s)": [1.82], "C4–Mo(s)": [2.13, 2.21, 2.57], "C5–Mo(s)": [2.43], "C7–Mo(s)": [2.32], "C8–Mo(s)": [2.35], "O11–Mo(s)": [2.09, 2.19]}, "own_bonds_Å": {"C1–C4": 1.47, "C4–C5": 1.45, "C5–C7": 1.44, "C7–C8": 1.43, "C7–O11": 1.38}, "bader_charge_e": -2.06, "bader_charges_e": {"C1": -0.53, "C4": -0.48, "C5": -0.14, "C7": 0.38, "C8": -0.24, "O11": -1.11}, "work_function_eV": {"clean": 4.84, "with_it": 4.35}, "d_band_centre_of_the_bonded_atoms_when_clean_eV": -0.21, "largest_move_of_a_slab_atom_Å": 0.17, "wavenumbers_cm-1": "1064i 123 159 252 262 288 307 353 417 433 448 527 549 570 616 656 766 806 845 866 946 990 1050 1139 1217 1235 1350 1420 1630 2959 2975 3030 3087", "structure_Å": "C1 0.00 0.00 1.64; H2 0.39 -0.48 2.55; H3 1.09 1.06 1.68; C4 -1.40 0.42 1.62; C5 -2.44 -0.41 2.21; H6 -2.20 -1.23 2.89; C7 -3.81 0.02 2.09; C8 -5.00 -0.74 2.30; H9 -5.91 -0.18 2.52; H10 -4.89 -1.68 2.85; O11 -3.94 1.31 1.63; Mo(s) -1.45 -1.06 0.09; Mo(s) 0.31 1.59 0.11; Mo(s) 1.26 -1.05 0.02; Mo(s) -2.41 1.70 0.12; Mo(s) -4.22 -1.12 0.11; Mo(s) -5.21 1.71 0.02"}}, "run_times": ["a search for a fragment's poses with the learned potential PET-MAD (75 atoms): 364 s on 16 vCPUs (AMD EPYC).", "a search for a step's saddles with the learned potential PET-MAD (75 atoms): 601 s on 16 vCPUs (AMD EPYC).", "rev-vdW-DF2 search for a saddle and its ends in our DFT code, with the learned potential PET-MAD choosing the steps, 2 runs (75 atoms): 579 to 1,569 s each on 16 vCPUs (Intel Xeon).", "rev-vdW-DF2 relaxation of a slab in our DFT code (64 atoms): 29 s on 16 vCPUs (AMD EPYC).", "rev-vdW-DF2 single point on a slab in our DFT code, with a search for lower electronic states, 3 runs (64 to 75 atoms): 19 to 396 s each on 16 vCPUs (AMD EPYC, Intel Xeon).", "r²SCAN+rVV10 single point on a slab in our DFT code, with a search for lower electronic states, 2 runs (64 to 75 atoms): 123 to 231 s each on 16 vCPUs (AMD EPYC).", "optB88-vdW single point on a slab in our DFT code, with a search for lower electronic states, 2 runs (64 to 75 atoms): 37 to 63 s each on 16 vCPUs (AMD EPYC).", "RPBE single point on a slab in our DFT code, with a search for lower electronic states, 2 runs (64 to 75 atoms): 32 to 39 s each on 16 vCPUs (AMD EPYC).", "searches for saddles and their ends with a learned potential, and not DFT (75 atoms): 21 s on one shared H100.", "rev-vdW-DF2 force constants of an adsorbate by finite differences in our DFT code, 2 runs (75 atoms): 599 to 1,081 s each on 16 vCPUs (AMD EPYC)."]}